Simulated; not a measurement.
{"formula": "Y4FeTe", "space_group": "Pnma", "property": "magnetic ground state among collinear orders", "method": {"name": "r²SCAN", "program": "dft", "known_error": "On metals of V to Ni other than oxides and halides in our tests, it told rightly whether a magnet has a net moment or is an antiferromagnet in 82 of 96, made strong magnets' net moments 14% too large on average, and gave moments to 13 of 22 that have no magnetic order. Its competing phases and elements may have used any of our builds. Put on one zero, their energies agreed within 0.13 meV per atom in nine of ten, but about one magnetic run in fifty ended in another state."}, "notes": ["The moments are spins alone, and a site's is that within a sphere whose radius is about 0.4 of its atom's shortest bond.", "A label such as Y1 counts that element's sites, in the structure's order.", "The values with spin–orbit coupling rest on a further run, with no atom moved and the spins started along c. All the others leave it out.", "Plain r²SCAN's moments in the antiferromagnetic metals that we tested were about right where the measured ones are large, but 1 to 2 μB too high where those are about 2 μB or less. Plain r²SCAN also gives moments, small or large, to many metals that have no magnetic order."], "caution": "Some of these results are doubtful; see the notes after them.", "values": {"magnetic_order": "antiferromagnetic", "kind_of_order_is_decided_in_this_method": true, "net_moment_μB_per_formula_unit": 0.0, "site_moments_μB": {"Y1": [0.14, -0.14], "Y2": [0.06, -0.06], "Y3": [0.21, -0.21], "Y4": [0.07, -0.07], "Fe": [2.58, -2.58]}, "with_spin_orbit": {"sizes_of_spin_moments_μB": {"Y": {"from": 0.06, "to": 0.21}, "Fe": 2.58}}, "without_it_on_the_same_k_points": {"sizes_of_spin_moments_μB": {"Y": {"from": 0.06, "to": 0.21}, "Fe": 2.58}}, "list_of_orders": [{"order": "the ground state's order (spins opposed in none of the Fe–Fe pairs at 4.09 Å, all at 4.93 Å, all at 5.06 Å and none at 8.66 Å)", "energy_meV_per_magnetic_atom": -40}, {"order": "spins opposed in none of the Fe–Fe pairs at 4.09 Å, all at 4.93 Å, all at 5.06 Å and all at 8.66 Å", "energy_meV_per_magnetic_atom": -34}, {"order": "spins opposed in none of the Fe–Fe pairs at 4.09 Å, none at 4.93 Å, all at 5.06 Å and half at 8.66 Å", "energy_meV_per_magnetic_atom": -27}, {"order": "spins opposed in none of the Fe–Fe pairs at 4.09 Å, half at 4.93 Å, half at 5.06 Å and half at 8.66 Å", "energy_meV_per_magnetic_atom": -20}, {"order": "parallel spins", "energy_meV_per_magnetic_atom": 0}, {"order": "spins opposed in all of the Fe–Fe pairs at 4.09 Å, half at 4.93 Å, half at 5.06 Å and none at 8.66 Å", "energy_meV_per_magnetic_atom": 48}]}, "structure": {"cell": {"a": 8.218, "b": 4.066, "c": 19.361}, "sites": [["Y", "4c", 0.012, 0.25, 0.0671], ["Y", "4c", 0.3585, 0.25, 0.9487], ["Y", "4c", 0.3633, 0.25, 0.1467], ["Y", "4c", 0.4517, 0.25, 0.7156], ["Fe", "4c", 0.2405, 0.25, 0.5534], ["Te", "4c", 0.2465, 0.25, 0.3112]], "relaxed_in": "r²SCAN", "starting_structure": "a calculated one from the Alexandria database"}, "ground_state": {"method": "r²SCAN", "program": "dft", "energy_above_hull_meV_per_atom": 71}, "notes_on_the_results": {"notes": ["By their coarse meshes of k-points, the list's energies can be several meV off.", "Spins are parallel out to 4.07 Å, and opposed in all of the Fe–Fe pairs at 4.90 Å and in all at 5.16 Å. The spins form (001) layers 2.1 to 7.6 Å apart, two up and two down.", "This is the lowest state found from 11 collinear starts. The list's distances and energies, per Fe, are from rougher runs with fewer k-points, on the structure relaxed from parallel spins. With the two compared states relaxed and with the full k-points, this state lies 58 meV per Fe below parallel spins. The list leaves out further states, from −10.5 up."]}}